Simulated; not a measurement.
{"formula": "Mg4Pd2PtAu", "space_group": "R-3m", "property": "electric field gradients and quadrupole couplings", "method": {"name": "r²SCAN", "program": "our DFT code", "known_error": "These runs use's own PAW data, which differ from the ground state's."}, "notes": ["The gradients are for atoms at rest. Vzz is the tensor's principal value of largest size. A coupling is the size of eQVzz/h, for the isotope's tabulated quadrupole moment Q (Stone, IAEA, INDC(NDS)-0833, 2021). A site's number counts its element's sites in the structure's order.", "Spin–orbit coupling is left out, which can move the gradients at and beside Pt and Au. In our tests it moved some heavy elements' by next to nothing, and Bi's in Bi₂Se₃ by over half.", "We haven't compared a gradient at Pt with measurement, so the known error doesn't cover it."], "caution": "Some of these results are doubtful; see the notes after them.", "values": {"sites": {"Mg1": {"Vzz_1e21_V_per_m2": -0.31, "asymmetry": 0.0, "isotope": "25Mg", "quadrupole_coupling_size_MHz": 1.48, "highest_NQR_line_MHz": 0.444}, "Mg2": {"Vzz_1e21_V_per_m2": 0.32, "asymmetry": 0.0, "isotope": "25Mg", "quadrupole_coupling_size_MHz": 1.52, "highest_NQR_line_MHz": 0.456}, "Pd": {"Vzz_1e21_V_per_m2": 0.06, "asymmetry": 0.0, "isotope": "105Pd", "quadrupole_coupling_size_MHz": 1.03, "highest_NQR_line_MHz": 0.31}, "Pt": {"Vzz_1e21_V_per_m2": -1.14, "asymmetry": 0.0}, "Au": {"Vzz_1e21_V_per_m2": 1.2, "asymmetry": 0.0, "Vzz_axis": "along c (towards a neighbouring Mg)", "isotope": "197Au", "quadrupole_coupling_size_MHz": 15.9, "highest_NQR_line_MHz": 7.93}}}, "structure": {"cell": {"a": 4.496, "c": 22.024}, "sites": [["Mg", "6c", 0, 0, 0.1229], ["Mg", "6c", 0, 0, 0.3729], ["Pd", "6c", 0, 0, 0.2497], ["Pt", "3a", 0, 0, 0], ["Au", "3b", 0, 0, 0.5]], "relaxed_in": "r²SCAN", "starting_structure": "a calculated one from the Alexandria database"}, "ground_state": {"method": "r²SCAN", "program": "our DFT code", "energy_above_hull_meV_per_atom": 9, "magnetic_order": "none"}, "notes_on_the_results": {"notes": ["By Löwdin's projections in our DFT code, Au's d orbitals hold 9.81 electrons, and dxy + dx²−y² − (dxz + dyz)/2 − dz² is 0.00, with z along the axis of Vzz. These counts move charge from anions to cations, so they compare only between sites with like neighbours, and to about 0.03 electron. A positive imbalance makes Vzz more positive, but uneven p orbitals, which aren't counted, often outweigh it.", "The gradient at Pd and Pt is what is left of large parts that cancel. In our repeats of gradients over 0.3 × 10²¹ V/m² that passed our other checks, our DFT code's and VASP's sizes differed by over a quarter at 3 of 36 sites of Pd.", "The gradient at Au is less sure than the known error says. Those of linear gold(I) were 11 to 38% too small, and those of square-planar gold(III) up to 1.9 mm/s off, most of all where the measured one is near zero.", "At Mg1, Mg2, Pd and Pt, a coarser mesh of k-points may change the gradient by up to a quarter, or by 0.04 × 10²¹ V/m² where it is small."]}, "run_times": {"this_property": ["Our DFT code, r²SCAN single point with electric field gradients (8 atoms, 2,916 k-points): 63 s on 4 vCPUs (Intel Xeon).", "Our DFT code, r²SCAN single point with electric field gradients on a coarser k-mesh as a check (8 atoms, 1,372 k-points): 25 s on 4 vCPUs (Intel Xeon).", "Our DFT code, r²SCAN single point (8 atoms, 864 k-points): 20 s on 4 vCPUs (AMD EPYC).", "Together these used 7.2 vCPU-minutes."]}}